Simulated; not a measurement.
{"formula": "LaNiRhAs2", "space_group": "P4/nmm", "property": "magnetic moments under pressure", "method": {"name": "r²SCAN, from cells of slightly less and more volume with the shape and atoms relaxed, at 0 K", "program": "dft", "known_error": "In our tests of r²SCAN on three strongly magnetic metals, the net moment's fall with pressure was within 12% of the measured one in two of them, but three times too small in YFe₂, and in 29 crystals whose d ln m/d ln V was 1 or more, another meta-GGA found no magnetic order in half, and typically differed by a factor of two in the rest."}, "caution": "The crystal's structure or ground state is in some doubt; see the notes after the results.", "structure": {"origin_choice": 2, "cell": {"a": 4.265, "c": 9.704}, "sites": [["La", "2c", 0.25, 0.25, 0.2564], ["Ni", "2c", 0.25, 0.25, 0.6115], ["Rh", "2a", 0.75, 0.25, 0], ["As", "2b", 0.75, 0.25, 0.5], ["As", "2c", 0.25, 0.25, 0.8575]], "relaxed_in": "r²SCAN", "starting_structure": "a calculated one from the Open Quantum Materials Database"}, "values": {"log_moment_slope_with_log_volume": null, "hydrostatic_bulk_modulus_GPa": 133}, "ground_state": {"method": "r²SCAN", "program": "dft", "energy_above_hull_meV_per_atom": 0, "magnetic_order": "antiferromagnetic", "kind_of_order_is_decided_in_this_method": false}, "notes_on_the_results": {"notes": ["With 2% less and more volume (steps of 0.02 in ln V), and the shape and atoms relaxed, in the same magnetic order, the pressure changes by +2.79 and −2.54 GPa, which is a bulk modulus of 133 GPa. Each 1% of volume changes a by 0.35% and c by 0.30%.", "The moments are too weak for a slope, at 0.044 μB per atom. From the squeezed cell to the stretched one, the integral of the spin density's size is 0.040, 0.044 and 0.048 μB per atom.", "The remaining notes are on the crystal's structure and ground state.", "The magnetic order is undecided, since the lowest states are too close to rank with confidence. DFT often gives a metal weak moments that the real one lacks, so this one's may not be real.", "In its magnetic order, a distortion strains the crystal by up to 0.3%, which is averaged out in the structure that is given."]}, "run_times": {"this_property": ["r²SCAN relaxation in a fixed cell, 8 runs (20 atoms, 243 k-points, spin-polarised): from 60 s (3 steps) to 2.3 min (4 steps) on 16 vCPUs (AMD EPYC), summing to 12 min."]}}